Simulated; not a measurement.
{"material": "amorphous Zn₃₉Ga₃₁In₁₆Sn₁₄ oxide", "family": "amorphous oxide semiconductors", "design": {"base": "Zn", "second": "In", "second_percent": 16, "third": "Sn", "third_percent": 14, "fourth": "Ga", "fourth_percent": 31}, "nominal_atomic_percent": {"Ga": 13.05, "In": 6.74, "O": 57.89, "Sn": 5.89, "Zn": 16.42}, "method": "One cell of this glass, which learned potentials quenched from the melt and DFT then relaxed. One cell's values scatter about the glass's. Springs kept the hot anions from pairing. So fast a quench leaves more disorder than a real glass has, and the composition may really crystallise or unmix. VASP then calculated the cells in r²SCAN+rVV10 at one k-point, without spin. A cell counts as relaxed if no force is over 0.15 eV/Å. A learned potential proposes how the ions follow a strain or a field, and directions in which it slides are pinned. That can leave one cell's modulus a fifth too high. The moduli are Voigt's averages, an upper bound. Neighbours are counted within 1.32 times the cation's usual distance to its three nearest anions, and their means are over the cations. The mean bond length averages each kind of bond's median. The formation energy is from the elements' crystals and molecules, whose runs had their own cutoff and k-meshes, with no correction. The electrons' responses are plain r²SCAN's. ε∞ is from our DFT code, by perturbation theory on a 3×3×3 mesh, with the cells as VASP had relaxed them. The ions' part of κ is VASP's, with Born charges from a finite field at one k-point. The spectrum is VASP's, of independent electrons on a 3×3×3 mesh, with the empty bands raised by HSE06's shift. Tauc's line is fitted where α is 30,000 to 200,000 per cm, and no gap is given where it ends well below the cells' lowest transitions. The index is at 633 nm, from our DFT code's ε∞, with that spectrum's dispersion.", "check_against_measurements": {"summary": "Against measurements on dense films and bulk glasses of oxides and oxynitrides, this method's mean error, and its root-mean-square error in a change, were: density 1% low and 5% (45 cases); Young's modulus 18% low and 21% (29 cases); index 1% high and 3% (34 cases); dielectric constant κ 3% low and 37% (76 cases); Tauc gap 13% low and 23% (31 cases, and 1 with no value). Over amorphous materials of all sorts, they were 1% high and 2% for 50 bond lengths, and 1% high and 13% for 53 coordination numbers. No formation energy or thermal conductivity was compared. Those cases had ε∞ from VASP's finite field at one k-point, so the index and κ with our DFT code's ε∞ haven't been compared with measurements.", "properties": {"density": {"bar": "met", "least_change_taken_as_resolved": "12%"}, "Young's modulus": {"bar": "missed, with an error in a change of 21% (23% among films), against a bar of 11% and 64% for predicting no change", "least_change_taken_as_resolved": "26%"}, "refractive index": {"bar": "missed, with an error in a change of 4.1% among films, against a bar of 3.5% and 19% for predicting no change", "least_change_taken_as_resolved": "7%"}, "dielectric constant κ": {"bar": "missed, with an error in a change of 37% (45% among films), against a bar of 15% and 90% for predicting no change", "least_change_taken_as_resolved": "57%"}, "mean bond length": {"bar": "missed, with an error in a change of 2.7% among films, against a bar of 2% and 22% for predicting no change", "least_change_taken_as_resolved": "4%"}, "mean coordination number": {"bar": "missed, with an error in a change of 13% (15% among films), against a bar of 10% and 69% for predicting no change", "least_change_taken_as_resolved": "17%"}}}, "atoms_in_the_cell": {"Ga": 13, "In": 7, "O": 59, "Sn": 6, "Zn": 17}, "density_g_per_cm3": 5.933, "youngs_modulus_gpa": 109.216, "mean_coordination": 4.837, "mean_bond_length_angstrom": 2.016, "formation_energy_ev_per_atom": -1.774, "static_dielectric_constant": 13.185, "refractive_index": 2.079, "bulk_modulus_gpa": 98.769, "shear_modulus_gpa": 41.505, "electronic_dielectric_constant": 4.112, "hse06_gap_between_levels_at_gamma_ev": 2.343, "failures": [], "structure_from_the_learned_potential": {"cubic_cell_side_angstrom": 10.811, "positions_angstrom": {"Ga": [[9.833, 0.455, 3.291], [0.836, 0.366, 8.675], [6.923, 10.775, 9.862], [10.431, 4.733, 3.77], [8.326, 8.382, 7.818], [3.783, 10.7, 9.512], [1.718, 6.888, 2.869], [10.555, 8.762, 1.35], [5.893, 4.807, 3.982], [6.893, 7.459, 5.074], [4.006, 3.025, 2.204], [8.306, 10.344, 5.636], [9.682, 0.947, 0.493]], "In": [[1.209, 5.141, 7.796], [3.317, 3.983, 5.677], [10.525, 7.978, 5.11], [7.493, 9.504, 2.187], [2.675, 5.442, 10.701], [2.207, 10.02, 3.454], [7.95, 2.606, 5.594]], "O": [[5.204, 6.79, 8.453], [0.756, 9.079, 10.697], [8.914, 8.049, 1.653], [4.352, 0.131, 7.727], [6.791, 0.703, 5.805], [8.791, 9.765, 3.908], [9.516, 9.362, 6.66], [10.733, 6.563, 6.831], [3.946, 8.857, 9.8], [7.058, 8.836, 6.365], [1.648, 6.768, 1.087], [9.348, 1.168, 4.952], [6.156, 0.334, 2.726], [5.687, 3.131, 1.364], [6.765, 9.13, 8.982], [3.232, 1.358, 2.31], [7.697, 6.485, 7.745], [1.655, 8.83, 5.313], [2.078, 4.034, 9.302], [2.277, 0.882, 9.773], [2.704, 3.761, 1.174], [4.192, 4.0, 3.806], [9.473, 4.152, 5.249], [0.825, 0.687, 3.964], [7.265, 6.303, 10.769], [3.409, 6.975, 3.561], [7.624, 3.908, 7.277], [5.655, 4.24, 9.505], [6.098, 8.585, 3.853], [0.653, 3.205, 3.797], [3.404, 9.343, 1.922], [4.985, 3.379, 6.79], [9.481, 5.042, 2.241], [9.413, 7.901, 9.201], [1.323, 0.866, 6.861], [5.917, 8.728, 1.063], [3.046, 5.789, 6.668], [6.907, 3.303, 4.008], [10.089, 1.034, 9.421], [8.287, 2.978, 10.594], [5.982, 5.847, 5.58], [10.48, 10.595, 1.695], [8.093, 10.716, 0.394], [1.608, 9.549, 8.198], [9.793, 4.69, 8.606], [0.679, 6.153, 4.19], [5.227, 0.599, 10.507], [3.896, 8.504, 6.69], [6.31, 5.95, 2.617], [1.847, 6.737, 9.103], [0.689, 8.5, 2.97], [7.09, 1.457, 8.699], [1.454, 3.552, 6.366], [8.647, 6.84, 5.038], [9.663, 2.222, 7.041], [4.467, 6.414, 0.474], [3.647, 10.749, 4.9], [0.232, 2.344, 0.8], [8.882, 1.763, 2.233]], "Sn": [[5.723, 7.654, 10.229], [2.649, 10.133, 6.542], [9.058, 5.485, 6.659], [5.908, 5.039, 7.674], [8.932, 2.742, 8.747], [0.324, 2.097, 5.565]], "Zn": [[8.104, 6.348, 1.883], [2.509, 8.503, 0.391], [6.992, 2.085, 2.494], [5.869, 5.004, 0.634], [8.758, 6.121, 9.584], [9.489, 3.466, 1.278], [1.853, 2.613, 10.526], [6.187, 2.58, 10.263], [5.502, 10.487, 4.455], [3.083, 7.248, 5.391], [5.492, 9.241, 7.408], [4.872, 7.631, 2.452], [4.597, 0.022, 1.563], [0.47, 8.127, 9.022], [5.63, 1.593, 7.269], [3.356, 7.367, 8.18], [1.372, 2.083, 2.395]]}}, "structure_relaxed_by_dft": {"cubic_cell_side_angstrom": 10.781, "positions_angstrom": {"Ga": [[9.814, 0.439, 3.294], [0.816, 0.346, 8.642], [6.913, 10.756, 9.837], [10.406, 4.722, 3.762], [8.316, 8.362, 7.823], [3.757, 10.676, 9.476], [1.725, 6.851, 2.869], [10.555, 8.7, 1.333], [5.852, 4.793, 3.966], [6.878, 7.443, 5.049], [3.985, 2.962, 2.197], [8.294, 10.323, 5.643], [9.691, 0.909, 0.497]], "In": [[1.212, 5.143, 7.787], [3.271, 3.97, 5.647], [10.5, 7.98, 5.088], [7.489, 9.48, 2.192], [2.673, 5.42, 10.683], [2.208, 10.033, 3.408], [7.894, 2.607, 5.588]], "O": [[5.198, 6.796, 8.418], [0.777, 9.078, 10.647], [8.893, 8.022, 1.645], [4.336, 0.14, 7.693], [6.757, 0.707, 5.8], [8.795, 9.7, 3.925], [9.52, 9.359, 6.685], [10.707, 6.579, 6.841], [3.947, 8.833, 9.765], [7.059, 8.824, 6.339], [1.582, 6.721, 1.079], [9.294, 1.177, 4.937], [6.152, 0.341, 2.716], [5.659, 3.12, 1.353], [6.76, 9.113, 8.951], [3.2, 1.284, 2.272], [7.687, 6.48, 7.731], [1.667, 8.808, 5.284], [2.099, 4.022, 9.267], [2.25, 0.879, 9.75], [2.678, 3.735, 1.184], [4.179, 3.926, 3.803], [9.46, 4.127, 5.25], [0.819, 0.697, 3.974], [7.233, 6.28, 10.744], [3.426, 6.869, 3.551], [7.586, 3.916, 7.269], [5.564, 4.236, 9.472], [6.08, 8.575, 3.829], [0.689, 3.211, 3.805], [3.412, 9.254, 1.93], [4.96, 3.38, 6.743], [9.453, 5.024, 2.23], [9.39, 7.88, 9.229], [1.303, 0.862, 6.839], [5.914, 8.754, 1.039], [3.048, 5.771, 6.654], [6.92, 3.319, 3.972], [10.039, 1.017, 9.395], [8.203, 3.033, 10.56], [5.961, 5.836, 5.564], [10.49, 10.543, 1.705], [8.079, 10.685, 0.408], [1.634, 9.509, 8.169], [9.783, 4.67, 8.589], [0.673, 6.144, 4.208], [5.209, 0.616, 10.469], [3.902, 8.496, 6.653], [6.279, 5.942, 2.602], [1.863, 6.723, 9.098], [0.71, 8.474, 2.967], [7.07, 1.459, 8.663], [1.43, 3.539, 6.386], [8.637, 6.815, 5.022], [9.61, 2.198, 7.034], [4.443, 6.427, 0.485], [3.637, 10.756, 4.868], [0.221, 2.344, 0.779], [8.874, 1.745, 2.22]], "Sn": [[5.722, 7.643, 10.197], [2.641, 10.117, 6.502], [9.045, 5.479, 6.647], [5.862, 5.038, 7.647], [8.88, 2.741, 8.733], [0.296, 2.105, 5.564]], "Zn": [[8.078, 6.332, 1.898], [2.514, 8.441, 0.372], [6.987, 2.088, 2.467], [5.839, 4.989, 0.644], [8.736, 6.089, 9.573], [9.442, 3.457, 1.246], [1.847, 2.605, 10.485], [6.109, 2.572, 10.22], [5.493, 10.489, 4.448], [3.108, 7.235, 5.369], [5.495, 9.231, 7.373], [4.848, 7.618, 2.433], [4.622, 10.731, 1.535], [0.471, 8.096, 8.976], [5.58, 1.609, 7.252], [3.349, 7.385, 8.158], [1.351, 2.087, 2.378]]}}, "run_times": ["r²SCAN response to a field in our DFT code, 4 runs (100 to 102 atoms): 30 to 32 s each on one H100."]}